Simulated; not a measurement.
{"formula": "SrPt2Ga", "space_group": "R-3m", "property": "optical response and colour of a metal", "method": {"name": "r²SCAN", "program": "dft", "known_error": "In our tests on 21 metals, its reflectance near 633 nm missed the measured one by 4 percentage points in the median, but by 19 to 28 in copper, TiN and AuAl₂, and in an earlier test by 38 in VN."}, "notes": ["The spectrum is that of independent particles, without local fields or spin–orbit coupling. The free electrons' damping isn't calculated, but taken as 0.1 eV. The transitions between bands are smeared by 0.1 eV, and their lifetimes, which would smooth peaks and dips, are left out.", "A reflectance is a flat surface's at normal incidence, and the colour is that of its mirror reflection in daylight. They and ε are means over polarisations. The film is free-standing and has that mean ε, and the sunlight is AM1.5G. The sphere is far smaller than the wavelength, and a value for a range is a mean over photon energy.", "The lowest plasmon is taken as the first energy at which ε₁ rises through zero with an ε₂ under 2, or under 5 if that zero is sharp. The strongest peak of energy loss can lie far higher. Over 8 eV ε₁ often grazes zero, so the plasmon can be many eV wide, and another zero could have counted. Its energy hasn't been tested against measurement."], "structure": {"cell": {"a": 5.692, "c": 24.607}, "sites": [["Sr", "3a", 0, 0, 0], ["Sr", "6c", 0, 0, 0.1398], ["Pt", "18h", 0.1671, 0.8329, 0.2535], ["Ga", "3b", 0, 0, 0.5], ["Ga", "6c", 0, 0, 0.3324]], "relaxed_in": "r²SCAN", "starting_structure": "a guess, made by putting other elements into another crystal's structure, and relaxing or resizing it with learned potentials"}, "values": {"unscreened_plasma_energy_of_free_electrons_eV": 4.22, "least_unscreened_plasma_energy_over_polarisations_eV": 3.15, "polarisation_of_plasmon_and_onset": "along c", "lowest_plasmon_eV": 12.41, "interband_onset_eV": null, "reflectance_percent": {"450 nm": 50, "550 nm": 57, "633 nm": 61, "650 nm": 62}, "permittivity_at_633_nm": {"ε1": -5.9, "ε2": 13}, "interband_ε2": {"0.5 eV": 70, "0.75 eV": 44, "1 eV": 38, "1.25 eV": 32, "1.5 eV": 22, "2 eV": 13, "3 eV": 9.2, "5 eV": 5.4}, "plasmonic_quality_−ε1/ε2_at_633_nm": 0.46, "colour_CIELAB": {"L*": 80, "a*": 1, "b*": 7, "C*": 7}, "sunlight_absorbed_by_an_opaque_piece_percent": 37, "daylight_through_a_10_nm_film_percent": 33, "width_of_hyperbolic_range_eV": 0.0, "absorption_of_a_small_sphere_in_water_um2_per_um3": {"400 to 700 nm": 23, "700 to 1350 nm": 4.3}, "mean_interband_ε2_from_800_to_2500_nm": 38}, "ground_state": {"method": "r²SCAN", "program": "dft", "energy_above_hull_meV_per_atom": 2, "magnetic_order": "none"}, "notes_on_the_results": {"notes": ["The free electrons' plasma energy is 4.22 eV (3.2 across c and 5.8 along c). The plasmon is given for light polarised along c, where the crystal conducts best. That polarisation's ε₁ first rises through zero at 4.61 eV, but with an ε₂ of 5.1 that is too damped to count as a plasmon. The lowest zero that is sharp, or has little loss, is the plasmon at 12.41 eV.", "Up to 8 eV, the mean ε₂ of the transitions between bands has a local peak of 6.4 at 5.9 eV. For light polarised along c, the ε₂ of the transitions between bands is already over 1 at 0.3 eV, the lowest energy that is looked at, so no onset is given. A clear window, in which it stays under 1 just above the plasmon, is looked for only where the plasmon lies under 5 eV.", "At 633 nm, by axis, ε is −2.1 + 16i across c and −13 + 7.5i along c. Depending on the polarisation, it reflects 52% across c and 78% along c, a contrast of 26 points.", "Between 0.5 and 5 eV, a small sphere of it in water absorbs with its most prominent peak at 3.88 eV, where its cross-section for each volume is 62 μm² per μm³ and ε is −1.5 + 5.8i for the polarisation that absorbs most. The sphere's plasmon needs ε₁ near −3.5 and a small ε₂.", "From 6.49 eV to 8 eV, the highest that is looked at, ε₁ is negative for one polarisation and positive for another, and that is the widest of several such stretches. But to count as hyperbolic it has to be larger in size than ε₂ in both, and no such range is 0.05 eV wide. Within that stretch it comes nearest at 7.32 eV, where ε is 1.1 + 4.5i across c and −0.88 + 4.0i along c."]}, "run_times": {"this_property": ["r²SCAN single point with independent-particle optics (12 atoms, 256 k-points, 202 bands, k·p interpolation between the k-points): 2.5 min on 4 vCPUs (AMD EPYC)."]}}